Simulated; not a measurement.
{"formula": "ScZrCu", "space_group": "Fmmm", "property": "electric field gradients and quadrupole couplings", "method": {"name": "r²SCAN", "program": "dft", "known_error": "In our tests on 74 crystals, 83 quadrupole couplings of various elements lay typically 10% from the measured ones, and within 25% four times in five, though small ones can be far off."}, "notes": ["The gradients are for atoms at rest. Vzz is the tensor's principal value of largest size. A coupling is the size of eQVzz/h, for the isotope's tabulated quadrupole moment Q (Stone, IAEA, INDC(NDS)-0833, 2021)."], "caution": "Some of these results are doubtful; see the notes after them.", "values": {"sites": {"Sc": {"Vzz_1e21_V_per_m2": 1.85, "asymmetry": 0.77, "isotope": "45Sc", "quadrupole_coupling_size_MHz": 9.81, "highest_NQR_line_MHz": 1.97}, "Zr": {"Vzz_1e21_V_per_m2": -12.7, "asymmetry": 0.11, "isotope": "91Zr", "quadrupole_coupling_size_MHz": 54.0, "highest_NQR_line_MHz": 16.2}, "Cu": {"Vzz_1e21_V_per_m2": 7.6, "asymmetry": 0.69, "Vzz_axis": "along b", "isotope": "63Cu", "quadrupole_coupling_size_MHz": 40.4, "highest_NQR_line_MHz": 21.8}}}, "structure": {"cell": {"a": 5.013, "b": 8.825, "c": 10.371}, "sites": [["Sc", "8i", 0, 0, 0.1437], ["Zr", "8h", 0, 0.3319, 0], ["Cu", "8f", 0.25, 0.25, 0.25]], "relaxed_in": "r²SCAN", "starting_structure": "a calculated one from the Alexandria database"}, "ground_state": {"method": "r²SCAN", "program": "dft", "energy_above_hull_meV_per_atom": 42, "magnetic_order": "none"}, "notes_on_the_results": {"notes": ["By Löwdin's projections, Cu's d orbitals hold 9.69 electrons, and dxy + dx²−y² − (dxz + dyz)/2 − dz² is 0.00, with z along the axis of Vzz. These counts move charge from anions to cations, so they compare only between sites with like neighbours, and to about 0.03 electron. A positive imbalance makes Vzz more positive, but uneven p orbitals, which aren't counted, often outweigh it.", "At Sc and Zr, a coarser mesh of k-points may change the gradient by up to a quarter, or by 0.04 × 10²¹ V/m² where it is small."]}, "run_times": {"this_property": ["r²SCAN single point with electric field gradients (6 atoms, 16×16×16 k-mesh): 10 s on 16 vCPUs (AMD EPYC).", "r²SCAN single point with electric field gradients (6 atoms, 1,620 k-points): 29 s on 4 vCPUs (AMD EPYC).", "r²SCAN single point (6 atoms, 800 k-points): 23 s on 4 vCPUs (AMD EPYC).", "Together these used 6.1 vCPU-minutes."]}}